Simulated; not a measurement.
{"formula": "V8Rh", "space_group": "I4/mmm", "property": "optical response and colour of a metal", "method": {"name": "r²SCAN", "program": "dft", "known_error": "In our tests on 21 metals, its reflectance near 633 nm missed the measured one by 4 percentage points in the median, but by 19 to 28 in copper, TiN and AuAl₂, and in an earlier test by 38 in VN."}, "notes": ["The spectrum is that of independent particles, without local fields or spin–orbit coupling. The free electrons' damping isn't calculated, but taken as 0.1 eV. The transitions between bands are smeared by 0.1 eV, and their lifetimes, which would smooth peaks and dips, are left out.", "A reflectance is a flat surface's at normal incidence, and the colour is that of its mirror reflection in daylight. They and ε are means over polarisations. The film is free-standing and has that mean ε, and the sunlight is AM1.5G. The sphere is far smaller than the wavelength, and a value for a range is a mean over photon energy. The dip is the lowest clear local minimum from 390 to 750 nm, and its place is only rough.", "These are the figures of the magnetic order that is given, and can change much with that order. The plasma energy and colour can be far off if the moments are false.", "The lowest plasmon is taken as the first energy at which ε₁ rises through zero with an ε₂ under 2, or under 5 if that zero is sharp. The strongest peak of energy loss can lie far higher. Over 8 eV ε₁ often grazes zero, so the plasmon can be many eV wide, and another zero could have counted. Its energy hasn't been tested against measurement."], "caution": "The crystal's structure or ground state is in some doubt; see the notes after the results.", "values": {"unscreened_plasma_energy_of_free_electrons_eV": 5.19, "least_unscreened_plasma_energy_over_polarisations_eV": 4.45, "polarisation_of_plasmon_and_onset": "along c", "lowest_plasmon_eV": 10.53, "interband_onset_eV": null, "reflectance_percent": {"450 nm": 54, "550 nm": 57, "633 nm": 62, "650 nm": 63}, "permittivity_at_633_nm": {"ε1": -5.0, "ε2": 28}, "dip_in_reflectance": {"wavelength_nm": 480, "reflectance_percent": 54}, "interband_ε2": {"0.5 eV": 86, "0.75 eV": 55, "1 eV": 42, "1.25 eV": 39, "1.5 eV": 33, "2 eV": 27, "3 eV": 25, "5 eV": 9.3}, "plasmonic_quality_−ε1/ε2_at_633_nm": 0.18, "colour_CIELAB": {"L*": 81, "a*": 3, "b*": 4, "C*": 5}, "sunlight_absorbed_by_an_opaque_piece_percent": 35, "daylight_through_a_10_nm_film_percent": 18, "width_of_hyperbolic_range_eV": 0.0, "absorption_of_a_small_sphere_in_water_um2_per_um3": {"400 to 700 nm": 10, "700 to 1350 nm": 3.8}, "mean_interband_ε2_from_800_to_2500_nm": 47}, "structure": {"cell": {"a": 8.923, "c": 2.987}, "sites": [["V", "8h", 0.3307, 0.3307, 0], ["V", "8i", 0.3339, 0, 0], ["Rh", "2a", 0, 0, 0]], "relaxed_in": "r²SCAN", "starting_structure": "a calculated one from the Open Quantum Materials Database"}, "ground_state": {"method": "r²SCAN", "program": "dft", "energy_above_hull_meV_per_atom": 2, "magnetic_order": "ferromagnetic", "kind_of_order_is_decided_in_this_method": false}, "notes_on_the_results": {"notes": ["The free electrons' plasma energy is 5.19 eV (4.4 across c and 6.4 along c). The plasmon is given for light polarised along c, where the crystal conducts best. That polarisation's ε₁ first rises through zero at 2.44 eV, but with an ε₂ of 22 that is too damped to count as a plasmon. The lowest zero that is sharp, or has little loss, is the plasmon at 10.53 eV.", "Up to 8 eV, the mean ε₂ of the transitions between bands has local peaks of 29 at 3.5 eV and 5.4 at 7.0 eV. For light polarised along c, the ε₂ of the transitions between bands is already over 1 at 0.3 eV, the lowest energy that is looked at, so no onset is given. A clear window, in which it stays under 1 just above the plasmon, is looked for only where the plasmon lies under 5 eV.", "At 633 nm, depending on the polarisation, it reflects 62% across c and 64% along c, a contrast of 2 points.", "The absorption of a small sphere of it in water has no strong, clear peak between 0.5 and 5 eV, but rises to 36 μm² per μm³ by 5 eV. The sphere's plasmon needs ε₁ near −3.5 and a small ε₂.", "From 2.63 eV to 2.77 eV, ε₁ is negative for one polarisation and positive for another. But to count as hyperbolic it has to be larger in size than ε₂ in both, and no such range is 0.05 eV wide. Within that stretch it comes nearest at 2.72 eV, where ε is 4.5 + 23i across c and −0.68 + 23i along c.", "The remaining notes are on the crystal's structure and ground state.", "The magnetic order is undecided, since the lowest states are too close to rank with confidence. DFT often gives a metal weak moments that the real one lacks, so this one's may not be real."]}, "run_times": {"this_property": ["r²SCAN single point with independent-particle optics (9 atoms, 768 k-points, 83 empty bands, spin-polarised): 61 min on 4 vCPUs (AMD EPYC)."]}}